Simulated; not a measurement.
{"formula": "NdFeGe2", "space_group": "P-1", "property": "magnetic ground state among collinear orders", "method": {"name": "r²SCAN", "program": "our DFT code", "known_error": "On metals of V to Ni other than oxides and halides in our tests, it told rightly whether a magnet has a net moment or is an antiferromagnet in 82 of 96, made strong magnets' net moments 14% too large on average, and gave moments to 13 of 22 that have no magnetic order. Its competing phases and elements may have used one too. Put on one zero, their energies agreed within 0.13 meV per atom in nine of ten, but about one magnetic run in fifty ended in another state."}, "notes": ["The moments are spins alone, and a site's is that within a sphere whose radius is about 0.4 of its atom's shortest bond.", "Nd is calculated as trivalent, with its 4f electrons held in the core, so their moment and levels are left out. Its PAW file is pslibrary's, regenerated with an added f projector that was set by agreement with VASP.", "r²SCAN puts the magnetic metals Cr, Fe and Co too low in energy beside many of their compounds, so one that has been made can seem unstable, most of all where that element is among its competing phases.", "r²SCAN can give a metal moments that are too large, or that the real one lacks, and can choose the wrong order."], "caution": "Some of these results are doubtful; see the notes after them.", "values": {"magnetic_order_without_4f_moments": "antiferromagnetic", "kind_of_order_is_decided_in_this_method": true, "net_moment_without_4f_moments_μB_per_formula_unit": 0.0, "site_moments_without_4f_moments_μB": {"Fe": [2.19, -2.19]}, "list_of_orders_from_another_structure_or_filling": [{"order": "spins opposed in half of the Fe–Fe pairs at 3.66 Å, all at 4.36 Å, none at 4.41 Å and half at 6.55 Å", "energy_meV_per_magnetic_atom": -29}, {"order": "spins opposed in half of the Fe–Fe pairs at 3.66 Å, none at 4.36 Å, all at 4.41 Å and all at 6.55 Å", "energy_meV_per_magnetic_atom": -6.8}, {"order": "parallel spins", "energy_meV_per_magnetic_atom": 0}, {"order": "spins opposed in half of the Fe–Fe pairs at 3.66 Å, none at 4.36 Å, all at 4.41 Å and none at 6.55 Å", "energy_meV_per_magnetic_atom": 3.6}, {"order": "the ground state's order (spins opposed in half of the Fe–Fe pairs at 3.66 Å, all at 4.36 Å, all at 4.41 Å and half at 6.55 Å)", "energy_meV_per_magnetic_atom": 5.5}, {"order": "spins opposed in all of the Fe–Fe pairs at 3.66 Å, none at 4.36 Å, none at 4.41 Å and none at 6.55 Å", "energy_meV_per_magnetic_atom": 11.3}]}, "structure": {"cell": {"a": 4.273, "b": 4.418, "c": 8.465, "alpha": 104.19, "beta": 90.04, "gamma": 90.24}, "sites": [["Nd", "2i", 0.2471, 0.1197, 0.2103], ["Fe", "2i", 0.2321, 0.3699, 0.622], ["Ge", "2i", 0.248, 0.445, 0.9075], ["Ge", "2i", 0.2633, 0.7961, 0.5]], "relaxed_in": "r²SCAN", "starting_structure": "a calculated one from the Materials Project"}, "ground_state": {"method": "r²SCAN", "program": "our DFT code", "energy_above_hull_meV_per_atom": 52}, "notes_on_the_results": {"notes": ["By their coarse meshes of k-points, the list's energies can be several meV off.", "The runs in the list of orders had another structure, spin state or filling of the orbitals than the ground state, so their energies don't measure the coupling of its spins.", "The crystal's relaxation began in space group Cmcm with 8 atoms in the primitive cell, and didn't keep that symmetry.", "Spins are parallel out to 3.27 Å, and opposed in all of the Fe–Fe pairs at 3.46 Å and in all at 3.94 Å. The spins form alternating (−1 1 2) layers, 2.3 Å apart.", "This is the lowest state found from 14 collinear starts. The list's distances and energies, per Fe, are from rougher runs with fewer k-points, on the structure to which parallel spins first relaxed. With the two compared states relaxed and with the full k-points, this state lies 61 meV per Fe below parallel spins. The order that is lowest in the list was relaxed too, and ended clearly higher. The list leaves out further states, from +21 up.", "This order ends lower than in the list, after a relaxation that strains the crystal by up to 2.0% and shifts atoms by up to 0.27 Å.", "Parallel spins gain 86 meV per Fe by a distortion that changes the crystal's symmetry, to which an opposed order led, and the comparison allows for that."]}}